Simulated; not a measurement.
{"formula": "MnC12N4H8Se2Cl2", "space_group": "P-1", "property": "magnetocrystalline anisotropy and orbital moments", "method": {"name": "r²SCAN with spin–orbit coupling, in the projected form, by second variation", "program": "dft", "known_error": "On insulators with first-row d³ or high-spin d⁵ ions in our tests, it missed the measured anisotropy by up to 0.35 meV per magnetic atom. On eight of those in the DFT code, second variation missed by up to 0.13 meV, which was half of that crystal's measured value, and gave the wrong sign for one with a tiny anisotropy. r²SCAN has no unique form for spins that can tilt. On 60 random magnets with small cells, in the DFT code but with older PAW data and coarser k-meshes, the spin–orbit part in its multicollinear form, which we trust less, differed from the projected form's by a median of 21%, and had the other sign for 6. In the projected form, second variation came within 10% of self-consistent runs for 56 of the 58 of those that had both."}, "notes": ["The anisotropy is for 0 K, and includes the dipolar energy. We haven't tested the orbital moments against measurements.", "The remaining notes are on the crystal's structure and ground state.", "Without a U, the gap in r²SCAN+rVV10 of a compound with moments on an open d shell can be several times too narrow.", "r²SCAN+rVV10 can choose the wrong magnetic order, or give one to a crystal that really has none."], "caution": "Some of these results are doubtful; see the notes after them.", "structure": {"cell": {"a": 3.693, "b": 9.228, "c": 10.59, "alpha": 79.65, "beta": 82.22, "gamma": 82.74}, "sites": [["Mn", "1a", 0, 0, 0], ["C", "2i", 0.0635, 0.5066, 0.6842], ["C", "2i", 0.0593, 0.3545, 0.1363], ["C", "2i", 0.0739, 0.4803, 0.1858], ["C", "2i", 0.0934, 0.7675, 0.7821], ["C", "2i", 0.2078, 0.6217, 0.6015], ["C", "2i", 0.2217, 0.7556, 0.6482], ["N", "2i", 0.1335, 0.8967, 0.8161], ["N", "2i", 0.3535, 0.8744, 0.5759], ["H", "2i", 0.0519, 0.4023, 0.652], ["H", "2i", 0.1672, 0.3452, 0.0377], ["H", "2i", 0.195, 0.5737, 0.1255], ["H", "2i", 0.3136, 0.6145, 0.502], ["Se", "2i", 0.3326, 0.0133, 0.6742], ["Cl", "2i", 0.4911, 0.1687, 0.8959]], "relaxed_in": "r²SCAN+rVV10", "starting_structure": "a measured one from the Crystallography Open Database"}, "values": {"anisotropy_constant_MJ_per_m3": 0.058, "anisotropy_energy_meV_per_magnetic_atom": 0.13, "easy_axis": "[−0.70 0.22 1]", "hard_axis": "[1 0 0.03]", "direction_is_clear_of_the_known_error": false, "orbital_moments_μB": {"spins along [−0.70 0.22 1]": {"Mn": 0.004}, "spins along [−0.13 1 −0.30]": {"Mn": 0.003}}}, "ground_state": {"method": "r²SCAN+rVV10", "program": "dft", "energy_above_hull_meV_per_atom": 302, "magnetic_order": "antiferromagnetic"}, "notes_on_the_results": {"notes": ["In the calculated order, spins are opposed in all of the Mn–Mn pairs at 3.69 Å. The real crystal's pattern can be another.", "Spin–orbit coupling is added to the collinear state by second variation. In r²SCAN the spin moments within atomic spheres are Mn ±4.29 μB. Without spin–orbit coupling, and on a rough k-mesh, the gap is about 1.5 eV.", "The easiest direction comes out as [−0.70 0.22 1]. Spins along [−0.13 1 −0.30] cost 0.127 meV per magnetic atom more, and along [1 0 0.03], the hardest, 0.187. The barrier between the first two is K = 0.058 MJ/m³. In our tests on insulators semilocal functionals have missed by as much as this K, so which direction is easiest is in some doubt.", "In meV per magnetic atom, the energy along [−0.13 1 −0.30] less that along [−0.70 0.22 1] is made of +0.119 from spin–orbit coupling in second variation and +0.008 from the dipolar fields between the atoms (without a sample's shape). Half the change in each element's spin–orbit energy is Mn +0.069, C +0.000, N +0.003, H +0.000, Se +0.031, Cl +0.017. That splits what two elements cause together equally between them, and would add up to the first part if second order were exact.", "Orbital moments are means over a site's atoms, projected on orthogonalised (Löwdin) atomic orbitals, in second variation, and positive where parallel to the atom's spin.", "The dipolar part is summed over the spin density of the run without spin–orbit coupling. It leaves out each atom's field on itself, taking an atom to be all the points that lie nearest to it. With touching spheres as the atoms, it would be +0.001 meV per magnetic atom, in place of +0.008.", "In its projected form, r²SCAN sees the spin density only along the direction that is being tested, so a tilt of the spins away from that direction has no exchange field.", "The finest k-mesh has 144 points, with a smearing of 0.05 eV. The directions are compared by their free energies at that smearing. The PAW data and the cutoff, of 561 eV, are the defaults of the DFT code."]}, "run_times": {"this_property": ["r²SCAN single point (58 atoms, 18 k-points, spin-polarised): 20 s on 8 vCPUs (Intel Xeon).", "NumPy and SciPy, dipolar sum over the spin density: 28 s on 8 vCPUs (Intel Xeon).", "r²SCAN single point with force-theorem magnetic anisotropy, continued from the converged state, 2 runs (58 atoms, 18 k-points, spin-polarised): 1.8 min and 4.8 min (144-point k-mesh for the non-self-consistent bands) on 8 vCPUs (Intel Xeon).", "Together these used 59 vCPU-minutes."]}}